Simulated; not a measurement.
{"formula": "CsIO3", "space_group": "R3m", "property": "relaxed structure and ground state", "method": {"name": "optB86b-vdW", "program": "VASP 6.6.1", "in_general": "The crystal is relaxed with density functional theory in VASP, a plane-wave PAW code, using optB86b-vdW, a nonlocal van der Waals functional, with spin. DFT starts from a learned potential's guess (PET-MAD or PET-OMat) where that lies near the starting structure, and from the starting structure too where the guess goes far. A few collinear magnetic orders are tried wherever a moment survives, and the relaxation keeps the starting symmetry unless such an order lowers it. All this is at 0 K, for perfectly ordered crystals, without zero-point energy, spin–orbit coupling or a Hubbard U. VASP gives the energies, forces and stresses, and our own optimiser moves the atoms and the cell, with the stress corrected for the finite cutoff."}, "values": {"volume_Å3_per_atom": 19.92, "density_g_per_cm3": 5.13, "formation_energy_eV_per_atom": -1.1, "band_gap_eV": 2.82, "least_direct_gap_eV": 2.82, "magnetic_order": "none"}, "structure": {"cell": {"a": 6.545, "c": 8.057}, "sites": [["Cs", "3a", 0, 0, 0], ["I", "3a", 0, 0, 0.4809], ["O", "9b", 0.1432, 0.8568, 0.3743]], "relaxed_in": "optB86b-vdW", "starting_structure": "a calculated one from the Open Quantum Materials Database", "before_relaxation": {"space_group": "R3m", "cell": {"a": 6.53, "c": 8.004}, "sites": [["Cs", "3a", 0, 0, 0], ["I", "3a", 0, 0, 0.4803], ["O", "9b", 0.1435, 0.8565, 0.373]]}}, "notes_on_the_results": {"notes": ["Relaxed CsIO₃: space group R3m, 5 atoms in the primitive cell, 19.92 Å³ per atom, 5.13 g/cm³", "Neighbours: Cs has 12 O (3 at 3.19, 6 at 3.30 and 3 at 3.42 Å) [CsO₁₂ cuboctahedron]. I has 3 O at 1.84 Å [IO₃ trigonal pyramid]. O has 1 I at 1.84 Å and 4 Cs (1 at 3.19, 2 at 3.30 and 1 at 3.42 Å).", "Formation energy: −1.100 eV per atom, from bcc Cs (space group Im-3m), solid I₂ (space group Cmce) and O₂ molecules.", "Magnetism: no moments survive from a start with parallel spins.", "Band gap (optB86b-vdW): 2.82 eV, direct, at the zone-boundary point k = (0, 0, 1.5). Here k is in the reciprocal axes of the conventional cell."]}, "run_times": {"this_calculation": ["VASP, optB86b-vdW single point, 2 runs (5 atoms): 21 s (54 k-points, spin-polarised, light settings) and 30 s (256 k-points) on 16 vCPUs (AMD EPYC).", "The learned potential PET-OMat, finite-difference Hessian to precondition DFT's relaxation (5 atoms): 7 s on 4 vCPUs (Intel Xeon).", "VASP, optB86b-vdW relaxation (5 atoms, 54 k-points, 4 steps): 50 s on 16 vCPUs (AMD EPYC).", "VASP, optB86b-vdW single point with band energies (5 atoms, 108 k-points, bands at 86 k-points): 56 s on 16 vCPUs (AMD EPYC).", "Together these used 42 vCPU-minutes."]}}